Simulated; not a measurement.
{"formula": "LiBiP2S6", "space_group": "P-1", "property": "relaxed structure and formation energy", "method": {"name": "r²SCAN+rVV10", "program": "dft"}, "notes": ["A learned potential took the relaxation's first steps, and DFT finished it. No distortion of lower symmetry was looked for, except any that an order of spins or orbitals brings, so the crystal may be unstable against one.", "The values with spin–orbit coupling rest on a further run, with no atom moved. All the others leave it out. In our tests on four compounds of Pb, formation energies lay 0.12 eV per atom below measured enthalpies on average without the coupling, and 0.03 below with it.", "The hull is built from a list of measured and predicted phases of these elements, in the same method. Most of those were relaxed by a learned potential and then loosely by DFT, which in a few left the potential's cell as it was.", "Without spin–orbit coupling, which lowers free atoms of Tl, Pb, Bi and Po, the cohesive energy is too high.", "A label such as P1 counts that element's sites, in the structure's order.", "The formation energy is relative to bcc Li, rhombohedral Bi, black P (measured enthalpies usually start from red P or else from white P, which lies higher) and orthorhombic S₈.", "Our list of phases has no other structure of this formula, so none was compared.", "Without spin–orbit coupling, the gap in r²SCAN+rVV10 of a compound of Pb, Bi or Po can be far wider than the real one, as it is in PbTe and Bi₂Te₃.", "With spin–orbit coupling a gap in r²SCAN+rVV10 is usually too narrow, so it needn't be nearer the real one than the gap without."], "caution": "Some of these results are doubtful; see the notes after them.", "structure": {"cell": {"a": 6.398, "b": 7.052, "c": 9.515, "alpha": 91.87, "beta": 91.72, "gamma": 92.08}, "sites": [["Li", "2i", 0.057, 0.5479, 0.3002], ["Bi", "2i", 0.4584, 0.1281, 0.2332], ["P", "2i", 0.0647, 0.8905, 0.9286], ["P", "2i", 0.4345, 0.3847, 0.5644], ["S", "2i", 0.1243, 0.0176, 0.7477], ["S", "2i", 0.1586, 0.3236, 0.0814], ["S", "2i", 0.1859, 0.2734, 0.4489], ["S", "2i", 0.3277, 0.8009, 0.0299], ["S", "2i", 0.3303, 0.7953, 0.4164], ["S", "2i", 0.3436, 0.5091, 0.748]], "relaxed_in": "r²SCAN+rVV10", "before_relaxation": {"source": "a guess, made by putting other elements into another crystal's structure, and relaxing or resizing it with learned potentials", "space_group": "P-1", "cell": {"a": 6.442, "b": 7.295, "c": 9.864, "alpha": 94.15, "beta": 90.37, "gamma": 95.58}, "sites": [["Li", "2i", 0.0679, 0.4839, 0.3168], ["Bi", "2i", 0.4623, 0.1322, 0.2257], ["P", "2i", 0.0585, 0.894, 0.9253], ["P", "2i", 0.4418, 0.3882, 0.5665], ["S", "2i", 0.1295, 0.0153, 0.7546], ["S", "2i", 0.1774, 0.3165, 0.0902], ["S", "2i", 0.2061, 0.2431, 0.4561], ["S", "2i", 0.3101, 0.8044, 0.0183], ["S", "2i", 0.3201, 0.7557, 0.3933], ["S", "2i", 0.322, 0.5222, 0.7353]]}}, "values": {"formation_energy_eV_per_atom": -0.571, "energy_above_hull_meV_per_atom": 4, "cohesive_energy_eV_per_atom": 3.54, "band_gap_eV": 1.88, "gap_is_direct": false, "least_direct_gap_eV": 2.01, "density_g_per_cm3": 3.64, "volume_Å3_per_atom": 21.43, "magnetic_order": "none", "formation_energy_with_spin_orbit_eV_per_atom": -0.536, "band_gap_with_spin_orbit_eV": 1.51, "least_direct_gap_with_spin_orbit_eV": 1.63, "dimensions_of_bonding": 3, "is_polar": false, "nearest_neighbours_Å": {"P–S": 2.01, "Li–S": 2.58, "Bi–S": 2.8}, "neighbours": {"Li": "5 S (4 at 2.58 to 2.68 and 1 at 3.14 Å) [1 more S at 3.36 Å]", "Bi": "7 S at 2.80 to 3.07 Å [1 more S at 3.58 Å]", "P1 and P2": "3 S at 2.01 to 2.04 Å and 1 P at 2.22 Å", "S1": "1 P at 2.01 Å and 1 Bi at 2.90 Å (P–S–Bi 88°)", "S2, S5 and S6": "1 P at 2.01 to 2.04 Å, 1 Li at 2.60 to 2.68 Å and 1 Bi at 2.80 to 3.07 Å", "S3": "1 P at 2.03 Å, 2 Li at 2.58 and 3.14 Å and 1 Bi at 2.92 Å", "S4": "1 P at 2.04 Å and 2 Bi at 2.94 and 3.04 Å"}, "shortest_distances_of_other_pairs_Å": {"Li–P": 3.47, "Li–Li": 3.97}, "lowest_mixture_of_other_formulas": [{"formula": "Bi4(P2S6)3", "space_group": "P2_1/c", "share_of_atoms": 0.7, "formation_energy_eV_per_atom": -0.376, "structure_is_by_analogy": true}, {"formula": "Li4P2S6", "space_group": "P-3m1", "share_of_atoms": 0.3, "formation_energy_eV_per_atom": -1.036}], "energy_above_that_mixture_meV_per_atom": 4}, "notes_on_the_results": {"notes": ["The crystal's relaxation moved far from the starting structure.", "Through its 5 S, Li shares edges with 1 Li, 1 Bi and 1 P, and corners with 3 Bi and 3 P. Through its 7 S, Bi shares edges with 1 Li, 1 Bi and 1 P, and corners with 3 Li and 5 P. Through its 3 S, P1 shares an edge with 1 Bi, and corners with 1 Li and 2 Bi. Through its 3 S, P2 shares an edge with 1 Li, and corners with 2 Li and 3 Bi.", "The crystal's strongest bonds, judged by their lengths, formed layers before its relaxation, and now form a three-dimensional network. A bond that joins them, Bi–S, has shortened from 3.36 to 3.07 Å.", "No moments survive from a start with parallel spins.", "The band gap is indirect, from the zone-boundary point k = (0, 0, 0.5) to the zone-boundary point k = (0.5, 0, 0). The least direct gap lies at the zone-boundary point k = (0.5, 0, 0). Here k is in the reciprocal axes of the conventional cell."], "on_the_method": {"known_error": "On compounds with a large volume per atom in our tests, it missed measured formation enthalpies by 0.06 eV per atom and volumes by 1.7% on average. Its competing phases and elements may have used any of our builds. Put on one zero, their energies agreed within 0.13 meV per atom in nine of ten, but about one magnetic run in fifty ended in another state."}}, "run_times": {"relaxation_and_ground_state": ["The learned potential PET-MAD, first guess at the structure, which DFT may not use (20 atoms): 14 s on 4 vCPUs (Intel Xeon).", "r²SCAN+rVV10 single point (20 atoms, 24 k-points, spin-polarised): 13 s on 16 vCPUs (Intel Xeon).", "r²SCAN+rVV10 single point (20 atoms, 18 k-points): 16 s on 4 vCPUs (Intel Xeon).", "r²SCAN+rVV10 relaxation, 2 runs (20 atoms): 21 s (24 k-points, 11 steps) and 26 s (90 k-points, 2 steps) on 16 vCPUs (Intel Xeon).", "r²SCAN+rVV10 single point with band energies, 2 runs (20 atoms, 24 k-points): 15 s (bands at 60 k-points) and 18 s (bands at 114 k-points) on 16 vCPUs (Intel Xeon).", "r²SCAN+rVV10+SOC single point with band energies, 2 runs (20 atoms, 18 k-points): 21 s (bands at 13 k-points) and 46 s (with a search for the band edges over many further k-points) on 16 vCPUs (Intel Xeon).", "Together these used 45 vCPU-minutes."]}}